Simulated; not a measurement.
{"formula": "Ca3Zn4Ga4", "space_group": "Immm", "property": "electric field gradients and quadrupole couplings", "method": {"name": "r²SCAN", "program": "dft", "known_error": "In our tests on 74 crystals, 83 quadrupole couplings of various elements lay typically 10% from the measured ones, and within 25% four times in five, though small ones can be far off."}, "notes": ["The gradients are for atoms at rest. Vzz is the tensor's principal value of largest size. A coupling is the size of eQVzz/h, for the isotope's tabulated quadrupole moment Q (Stone, IAEA, INDC(NDS)-0833, 2021). A site's number counts its element's sites in the structure's order."], "caution": "Some of these results are doubtful; see the notes after them.", "values": {"sites": {"Ca1": {"Vzz_1e21_V_per_m2": null}, "Ca2": {"Vzz_1e21_V_per_m2": -0.56, "asymmetry": 0.7, "isotope": "43Ca", "quadrupole_coupling_size_MHz": 0.552, "highest_NQR_line_MHz": 0.112}, "Zn1": {"Vzz_1e21_V_per_m2": -2.59, "asymmetry": 0.26, "isotope": "67Zn", "quadrupole_coupling_size_MHz": 7.63, "highest_NQR_line_MHz": 2.26}, "Zn2": {"Vzz_1e21_V_per_m2": 9.42, "asymmetry": 0.05, "isotope": "67Zn", "quadrupole_coupling_size_MHz": 27.8, "highest_NQR_line_MHz": 8.34}, "Ga1": {"Vzz_1e21_V_per_m2": 9.72, "asymmetry": 0.38, "Vzz_axis": "along a", "isotope": "69Ga", "quadrupole_coupling_size_MHz": 40.2, "highest_NQR_line_MHz": 20.6}, "Ga2": {"Vzz_1e21_V_per_m2": -2.45, "asymmetry": 0.78, "Vzz_axis": "along c (towards a neighbouring Zn)", "isotope": "69Ga", "quadrupole_coupling_size_MHz": 10.1, "highest_NQR_line_MHz": 5.56}}}, "structure": {"cell": {"a": 3.997, "b": 4.299, "c": 26.181}, "sites": [["Ca", "2a", 0, 0, 0], ["Ca", "4j", 0.5, 0, 0.3513], ["Zn", "4i", 0, 0, 0.2526], ["Zn", "4j", 0.5, 0, 0.0962], ["Ga", "4i", 0, 0, 0.451], ["Ga", "4j", 0.5, 0, 0.1915]], "relaxed_in": "r²SCAN", "starting_structure": "a calculated one from the Alexandria database"}, "ground_state": {"method": "r²SCAN", "program": "dft", "energy_above_hull_meV_per_atom": 29, "magnetic_order": "none"}, "notes_on_the_results": {"notes": ["In 10²¹ V/m², Vzz comes out as −0.22 (asymmetry 0.32) at Ca1. That isn't given as a value, since it changes much with the k-points.", "At Ga2, a coarser mesh of k-points changes the gradient by 6%.", "By Löwdin's projections, Ga1's p orbital along the axis of Vzz holds 0.84 electrons, and the two across it 0.99 each on average; Ga2's p orbital along the axis of Vzz holds 1.13 electrons, and the two across it 1.04 each on average. These counts move charge from anions to cations, so they compare only between sites with like neighbours, and to about 0.03 electron. In our tests an imbalance of under 0.2 electron followed the gradient poorly.", "At Ca2, Zn1 and Zn2, a coarser mesh of k-points may change the gradient by up to a quarter, or by 0.04 × 10²¹ V/m² where it is small."]}, "run_times": {"this_property": ["r²SCAN single point with electric field gradients (11 atoms, 960 k-points): 19 s on 16 vCPUs (AMD EPYC).", "r²SCAN single point with electric field gradients (11 atoms, 392 k-points): 35 s on 4 vCPUs (AMD EPYC).", "r²SCAN single point (11 atoms, 392 k-points): 58 s on 4 vCPUs (AMD EPYC).", "Together these used 11 vCPU-minutes."]}}